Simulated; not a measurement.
{"material": "WB₂ on GaP(001)", "family": "metallic compounds on III–V and II–VI semiconductors", "design": {"semiconductor": "GaP", "face": "(001)", "contact": "WB2"}, "name": "WB₂ on GaP(001)", "semiconductor": "GaP", "semiconductor_face": "(001)", "contact": "WB2", "contact_structure": "relaxed from COD 1510852", "contact_space_group": "P6_3/mmc", "spin": "none, so any magnetic order is left out", "terminating_element": null, "segregated_element": null, "method": "Periodic cells of alternating semiconductor and contact, each with two interfaces and its own orientation of the contact, which takes the strain. The learned potential PET-MAD chose each cell's endings and arrangement. Our DFT code then relaxed all but the semiconductor's middle in r²SCAN (PAW, 480 eV). A barrier joins r²SCAN's Fermi level to the bulk's HSE06 band edges through the electrostatic potential in that middle, with spin–orbit coupling in the valence edge. It and the interface energy are means of the cell's two interfaces. The interface energy is against the bulk semiconductor and the strained contact, whose strain energy is the learned potential's, at the chemical potentials given, which are in the middle of any range that is left free, and against the pure element for any added atoms. That with no reservoir has each cell at the potentials that favour it least, of those that the two crystals allow. A relaxation has settled once its forces are under 0.12 eV/Å and the next step promises under 0.03 eV, or once they are under 0.35 eV/Å and two steps have gained under 0.03 eV.", "check_against_measurements": {"summary": "This method failed its comparison with measurements on such contacts. Against 47 published barriers of cleanly laid contacts on III–V crystals, nearly all pure metals and two on an antimony-covered face, it was 0.30 eV off (root mean square), and 0.19 eV too low on average. The difference between two contacts on one crystal was 0.22 eV off, which is worse than the 0.17 eV of predicting none, though the difference between two semiconductors under one metal did beat that. These compounds, the ordered alloys and interface energies are unchecked. So these values are this method's, and aren't known to be a real contact's.", "properties": {}}, "notes": ["every interface is clean and at 0 K; the search lets the outer 3 to 4 Å of each crystal mix, which for a reactive metal can take up most or all of the contact, as that may be only 11 Å thick", "the search is short and can miss the lowest arrangement, and the barriers have no image lowering or band bending", "the k-mesh is shifted to leave out the zone's centre, so states at a band's very edge aren't sampled; a negative barrier means that the Fermi level lies in the band, and its size is rough", "VASP supplied the band edges' small steps from the k-mesh to the true extrema, and the spin–orbit shift"], "caution": "Some of these results are doubtful; see the notes after them.", "electron_barrier_eV": 1.06, "hole_barrier_eV": 1.18, "hse06_band_gap_eV": 2.23, "interface_energy_J_per_m2": 1.79, "interface_energy_with_no_reservoir_J_per_m2": 2.4, "values_are": "means over the cells", "cells_without_a_result": 0, "barrier_standard_error_eV": 0.2, "barrier_standard_error_is": "from these cells' scatter", "chemical_potentials_against_the_elements_eV": {"Ga": -0.53, "P": -0.53, "W": -0.5, "B": -0.25}, "cells": [{"contact_face": "(0001)", "contact_strains_percent": [2.4, -1.5], "area_angstrom2": 118.8, "formula": "B210Ga72P64W90", "electron_barrier_eV": 0.86, "hole_barrier_eV": 1.38, "interface_energy_J_per_m2": 1.85, "rough_electron_barriers_at_the_semiconductors_upper_and_lower_faces_from_the_field_in_its_middle_eV": [0.75, 0.96], "k_mesh": [4, 4, 1], "largest_force_eV_per_angstrom": 0.082, "relaxation_settled": true, "thickest_mixed_layer_angstrom": 0.0, "contact_atoms": 300, "contact_atoms_over_3.6_angstrom_from_the_semiconductors": 236, "structure_from_the_learned_potential": {"lattice_angstrom": [[7.707, 7.707, 0.0], [-7.707, 7.707, 0.0], [0.551, 3.113, 46.741]], "species": ["B", "B", "B", "B", "B", "B", "B", "B", "B", "B", "B", "B", "B", "B", "B", "W", "W", "W", "W", "W", "W", "W", "W", "W", "W", "W", "W", "W", "W", "W", "B", "B", "B", "B", "B", "B", "B", "B", "B", "B", "B", "B", "B", "B", "B", "B", "B", "B", "B", "B", "B", "B", "B", "B", "B", "B", "B", "B", "B", "B", "Ga", "Ga", "Ga", "Ga", "Ga", "Ga", "Ga", "Ga", "P", "P", "P", "P", "P", "P", "P", "P", "Ga", "Ga", "Ga", "Ga", "Ga", "Ga", "Ga", "Ga", "P", "P", "P", "P", "P", "P", "P", "P", "Ga", "Ga", "Ga", "Ga", "Ga", "Ga", "Ga", "Ga", "P", "P", "P", "P", "P", "P", "P", "P", "Ga", "Ga", "Ga", "Ga", "Ga", "Ga", "Ga", "Ga", "P", "P", "P", "P", "P", "P", "P", "P", "Ga", "Ga", "Ga", "Ga", "Ga", "Ga", "Ga", "Ga", "P", "P", "P", "P", "P", "P", "P", "P", "Ga", "Ga", "Ga", "Ga", "Ga", "Ga", "Ga", "Ga", "P", "P", "P", "P", "P", "P", "P", "P", "Ga", "Ga", "Ga", "Ga", "Ga", "Ga", "Ga", "Ga", "P", "P", "P", "P", "P", "P", "P", "P", "Ga", "Ga", "Ga", "Ga", "Ga", "Ga", "Ga", "Ga", "P", "P", "P", "P", "P", "P", "P", "P", "Ga", "Ga", "Ga", "Ga", "Ga", "Ga", "Ga", "Ga", "B", "B", "B", "B", "B", "B", "B", "B", "B", "B", "B", "B", "B", "B", "B", "B", "B", "B", "B", "B", "B", "B", "B", "B", "B", "B", "B", "B", "B", "B", "W", "W", "W", "W", "W", "W", "W", "W", "W", "W", "W", "W", "W", "W", "W", "B", "B", "B", "B", "B", "B", "B", "B", "B", "B", "B", "B", "B", "B", "B", "B", "B", "B", "B", "B", "B", "B", "B", "B", "B", "B", "B", "B", "B", "B", "W", "W", "W", "W", "W", "W", "W", "W", "W", "W", "W", "W", "W", "W", "W", "B", "B", "B", "B", "B", "B", "B", "B", "B", "B", "B", "B", "B", "B", "B", "B", "B", "B", "B", "B", "B", "B", "B", "B", "B", "B", "B", "B", "B", "B", "W", "W", "W", "W", "W", "W", "W", "W", "W", "W", "W", "W", "W", "W", "W", "B", "B", "B", "B", "B", "B", "B", "B", "B", "B", "B", "B", "B", "B", "B", "B", "B", "B", "B", "B", "B", "B", "B", "B", "B", "B", "B", "B", "B", "B", "W", "W", "W", "W", "W", "W", "W", "W", "W", "W", "W", "W", "W", "W", "W", "B", "B", "B", "B", "B", "B", "B", "B", "B", "B", "B", "B", "B", "B", "B", "B", "B", "B", "B", "B", "B", "B", "B", "B", "B", "B", "B", "B", "B", "B", "W", "W", "W", "W", "W", "W", "W", "W", "W", "W", "W", "W", "W", "W", "W", "B", "B", "B", "B", "B", "B", "B", "B", "B", "B", "B", "B", "B", "B", "B"], "cartesian_positions_angstrom": [[1.928, 9.762, -16.758], [-4.235, 9.763, -16.765], [0.385, 2.056, -16.764], [5.008, 9.759, -16.758], [-1.152, 9.758, -16.758], [0.382, 7.186, -16.753], [3.474, 7.186, -16.754], [1.929, 4.618, -16.753], [-5.779, 7.181, -16.754], [-2.7, 7.183, -16.749], [6.556, 7.184, -16.748], [-1.165, 4.62, -16.744], [-2.685, 12.328, -16.744], [-4.243, 4.619, -16.738], [0.392, 12.327, -16.738], [-4.245, 8.026, -15.213], [-7.312, 8.026, -15.211], [1.929, 2.891, -15.201], [3.472, 10.6, -15.191], [0.385, 10.6, -15.191], [-1.157, 2.895, -15.193], [-2.693, 10.603, -15.193], [3.486, 5.447, -15.191], [-1.162, 8.028, -15.187], [1.928, 8.028, -15.188], [5.017, 8.028, -15.188], [0.372, 5.447, -15.19], [-1.139, 13.153, -15.171], [-2.71, 5.445, -15.171], [1.929, 13.168, -15.164], [-4.236, 9.72, -13.624], [0.393, 2.012, -13.624], [1.931, 6.312, -13.62], [0.386, 8.879, -13.586], [3.475, 8.878, -13.584], [-2.7, 8.9, -13.579], [5.015, 9.717, -13.584], [5.02, 6.31, -13.591], [-1.153, 9.717, -13.583], [-1.146, 1.194, -13.581], [-1.157, 6.31, -13.588], [3.487, 7.164, -13.572], [0.374, 7.164, -13.57], [1.932, 9.712, -13.563], [-5.776, 8.909, -13.562], [1.93, 4.611, -13.557], [-4.252, 6.335, -13.564], [3.456, 3.739, -13.558], [0.406, 3.738, -13.56], [0.407, 14.044, -13.562], [-2.688, 7.17, -13.537], [-4.25, 4.588, -13.531], [6.55, 7.171, -13.533], [-1.154, 4.59, -13.523], [-2.694, 12.297, -13.524], [0.404, 12.297, -13.532], [-1.157, 11.433, -13.491], [-2.689, 3.725, -13.491], [-5.775, 7.202, -13.469], [1.931, 11.421, -13.481], [-3.815, 7.612, -11.696], [-0.056, 15.302, -11.682], [-3.802, 3.89, -11.549], [-0.047, 11.589, -11.551], [-0.07, 3.951, -11.543], [3.921, 3.955, -11.54], [0.702, 7.71, -11.46], [3.158, 7.715, -11.457], [-3.837, 9.601, -10.341], [-0.014, 1.888, -10.345], [3.825, 9.662, -10.255], [0.034, 9.655, -10.255], [0.023, 5.809, -10.174], [-3.824, 5.791, -10.171], [3.835, 5.812, -10.172], [-0.028, 13.486, -10.164], [-5.78, 9.623, -8.933], [-1.92, 9.616, -8.906], [5.778, 9.618, -8.906], [1.93, 9.702, -8.84], [-5.777, 5.783, -8.827], [-1.902, 5.793, -8.809], [5.756, 5.79, -8.804], [1.929, 5.734, -8.793], [-5.78, 7.729, -7.514], [1.928, 7.724, -7.512], [-1.914, 3.832, -7.511], [-1.938, 11.536, -7.509], [-1.918, 7.726, -7.488], [1.928, 3.798, -7.494], [5.774, 7.727, -7.489], [1.928, 11.586, -7.459], [7.709, 7.714, -6.132], [0.002, 3.844, -6.128], [-3.838, 3.853, -6.125], [-3.853, 7.714, -6.132], [-3.853, 11.551, -6.127], [3.842, 7.715, -6.128], [0.015, 7.715, -6.129], [-0.013, 11.561, -6.124], [0.0, 1.927, -4.769], [0.0, 5.781, -4.769], [-3.854, 5.781, -4.769], [-3.854, 9.634, -4.769], [3.854, 5.781, -4.769], [3.854, 9.634, -4.769], [0.0, 9.634, -4.769], [0.0, 13.488, -4.769], [1.927, 13.488, -3.406], [1.927, 1.927, -3.406], [-1.927, 1.927, -3.406], [-1.927, 5.781, -3.406], [-1.927, 9.634, -3.406], [5.781, 5.781, -3.406], [1.927, 5.781, -3.406], [1.927, 9.634, -3.406], [-5.781, 7.708, -2.044], [1.927, 3.854, -2.044], [-1.927, 3.854, -2.044], [-1.927, 7.708, -2.044], [-1.927, 11.561, -2.044], [5.781, 7.708, -2.044], [1.927, 7.708, -2.044], [1.927, 11.561, -2.044], [-3.854, 3.854, -0.681], [-3.854, 7.708, -0.681], [7.708, 7.708, -0.681], [0.0, 3.854, -0.681], [0.0, 7.708, -0.681], [0.0, 11.561, -0.681], [-3.854, 11.561, -0.681], [3.854, 7.708, -0.681], [-3.854, 5.781, 0.681], [-3.854, 9.634, 0.681], [0.0, 1.927, 0.681], [0.0, 5.781, 0.681], [0.0, 9.634, 0.681], [0.0, 13.488, 0.681], [3.854, 5.781, 0.681], [3.854, 9.634, 0.681], [-1.927, 1.927, 2.044], [-1.927, 5.781, 2.044], [-5.781, 5.781, 2.044], [-5.781, 9.634, 2.044], [1.927, 5.781, 2.044], [1.927, 9.634, 2.044], [-1.927, 9.634, 2.044], [-1.927, 13.488, 2.044], [-1.927, 3.854, 3.406], [-1.927, 7.708, 3.406], [-5.781, 7.708, 3.406], [1.927, 3.854, 3.406], [1.927, 7.708, 3.406], [1.927, 11.561, 3.406], [-1.927, 11.561, 3.406], [5.781, 7.708, 3.406], [7.708, 7.708, 4.769], [0.0, 3.854, 4.769], [3.854, 11.561, 4.769], [-3.854, 7.708, 4.769], [-3.854, 11.561, 4.769], [3.854, 7.708, 4.769], [0.0, 7.708, 4.769], [0.0, 11.561, 4.769], [-0.0, 1.921, 6.129], [-0.007, 5.786, 6.152], [-3.848, 5.792, 6.171], [-3.849, 9.621, 6.167], [3.854, 5.78, 6.118], [3.854, 9.633, 6.116], [-0.009, 9.625, 6.144], [-0.002, 13.492, 6.133], [5.775, 9.614, 7.456], [1.937, 9.598, 7.457], [5.772, 5.8, 7.462], [1.942, 5.814, 7.467], [-5.799, 5.835, 7.501], [-5.799, 9.581, 7.498], [-1.915, 9.588, 7.532], [-1.915, 5.815, 7.544], [1.903, 11.55, 8.803], [1.914, 3.856, 8.813], [-1.929, 11.579, 8.844], [-1.934, 3.817, 8.852], [5.779, 7.709, 8.841], [1.953, 7.711, 8.876], [-5.784, 7.71, 8.96], [-1.909, 7.707, 9.004], [-3.881, 11.412, 10.146], [-3.903, 3.948, 10.154], [0.013, 3.878, 10.183], [0.005, 11.524, 10.182], [3.884, 7.705, 10.204], [7.653, 7.709, 10.258], [0.082, 7.717, 10.344], [-3.863, 7.742, 10.499], [-3.672, 9.418, 12.107], [-3.671, 6.069, 12.143], [-0.598, 9.424, 12.156], [-3.666, 4.313, 12.16], [-0.6, 6.058, 12.166], [4.034, 6.855, 12.165], [-3.67, 11.176, 12.174], [-0.6, 4.319, 12.175], [4.034, 8.618, 12.17], [-0.585, 14.566, 12.177], [-0.585, 0.91, 12.18], [-0.595, 11.163, 12.188], [0.963, 12.029, 12.185], [0.963, 13.748, 12.191], [0.957, 3.453, 12.195], [0.96, 1.732, 12.194], [0.947, 8.611, 12.195], [0.948, 6.866, 12.198], [2.482, 6.029, 12.214], [2.49, 11.154, 12.218], [2.486, 9.451, 12.218], [-5.219, 8.602, 12.226], [-5.217, 6.879, 12.23], [-2.133, 8.596, 12.232], [5.581, 6.025, 12.229], [-2.131, 6.887, 12.24], [2.483, 4.329, 12.239], [5.58, 9.458, 12.235], [-2.127, 3.444, 12.26], [-2.125, 12.039, 12.286], [5.577, 7.734, 13.82], [-2.14, 10.294, 13.829], [2.515, 12.878, 13.83], [2.512, 2.594, 13.83], [-2.138, 5.174, 13.832], [2.492, 7.734, 13.83], [0.93, 10.307, 13.831], [0.921, 5.175, 13.833], [-0.56, 12.885, 13.836], [-0.57, 2.603, 13.836], [4.028, 10.312, 13.834], [4.024, 5.181, 13.836], [-6.756, 7.738, 13.846], [-0.595, 7.742, 13.859], [-3.671, 7.747, 13.869], [-3.672, 11.143, 15.381], [-0.6, 11.142, 15.382], [4.032, 8.568, 15.382], [-3.672, 6.002, 15.391], [0.959, 3.437, 15.386], [-0.591, 0.863, 15.389], [2.486, 11.146, 15.39], [-0.602, 6.003, 15.395], [-2.131, 3.439, 15.393], [0.949, 8.573, 15.395], [0.961, 13.712, 15.396], [5.577, 6.008, 15.394], [2.484, 6.007, 15.395], [-5.217, 8.578, 15.406], [-2.133, 8.58, 15.412], [-2.135, 5.161, 16.046], [4.031, 10.3, 16.041], [2.491, 7.733, 16.044], [0.946, 5.163, 16.045], [-3.676, 7.733, 16.061], [2.494, 12.868, 16.045], [0.945, 10.302, 16.042], [-0.592, 7.733, 16.057], [2.494, 2.598, 16.045], [-6.758, 7.732, 16.052], [-0.589, 12.87, 16.044], [-2.135, 10.306, 16.046], [-0.588, 2.594, 16.043], [5.574, 7.732, 16.04], [4.032, 5.164, 16.043], [-0.594, 6.005, 17.623], [-2.133, 3.437, 17.617], [4.033, 8.576, 17.614], [2.49, 6.008, 17.617], [-2.133, 8.579, 17.628], [-3.675, 6.004, 17.624], [2.489, 11.145, 17.617], [0.951, 8.577, 17.621], [-3.674, 11.147, 17.617], [-5.218, 8.579, 17.626], [0.951, 13.714, 17.621], [-0.594, 11.146, 17.617], [0.952, 3.438, 17.618], [-0.594, 0.869, 17.618], [5.574, 6.008, 17.615], [-2.134, 5.143, 19.206], [4.032, 10.281, 19.203], [2.491, 7.714, 19.204], [0.949, 5.144, 19.205], [-3.676, 7.714, 19.208], [2.49, 12.851, 19.206], [0.949, 10.283, 19.204], [-0.592, 7.714, 19.207], [2.49, 2.577, 19.206], [-6.76, 7.714, 19.206], [-0.593, 12.852, 19.204], [-2.134, 10.285, 19.207], [-0.593, 2.575, 19.204], [5.573, 7.713, 19.203], [4.032, 5.145, 19.203], [-2.134, 6.863, 19.207], [-3.676, 4.292, 19.204], [2.491, 9.432, 19.203], [0.949, 6.863, 19.204], [-3.676, 9.434, 19.206], [-5.217, 6.863, 19.206], [0.949, 12.001, 19.204], [-0.592, 9.434, 19.206], [2.491, 4.295, 19.204], [0.948, 1.725, 19.205], [-0.593, 14.571, 19.203], [-2.134, 12.003, 19.203], [-0.592, 4.293, 19.204], [5.573, 9.432, 19.203], [4.032, 6.864, 19.202], [-0.596, 6.008, 20.796], [-2.138, 3.438, 20.796], [4.029, 8.577, 20.795], [2.487, 6.008, 20.796], [-2.137, 8.578, 20.797], [-3.679, 6.007, 20.797], [2.487, 11.146, 20.796], [0.946, 8.577, 20.796], [-3.679, 11.147, 20.796], [-5.221, 8.578, 20.797], [0.946, 13.715, 20.796], [-0.596, 11.147, 20.796], [0.945, 3.439, 20.796], [-0.596, 0.87, 20.796], [5.57, 6.008, 20.796], [-2.138, 5.164, 22.366], [4.028, 10.302, 22.366], [2.486, 7.733, 22.366], [0.945, 5.164, 22.366], [-3.68, 7.733, 22.366], [2.486, 12.871, 22.366], [0.944, 10.302, 22.366], [-0.597, 7.733, 22.366], [2.486, 2.595, 22.366], [-6.763, 7.733, 22.366], [-0.597, 12.872, 22.366], [-2.138, 10.302, 22.366], [-0.597, 2.595, 22.366], [5.569, 7.733, 22.366], [4.028, 5.164, 22.366], [-0.598, 6.006, 23.018], [-2.139, 3.437, 23.018], [4.027, 8.575, 23.018], [2.485, 6.006, 23.018], [-2.139, 8.575, 23.019], [-3.681, 6.006, 23.018], [2.485, 11.144, 23.018], [0.944, 8.575, 23.018], [-3.681, 11.145, 23.018], [-5.222, 8.575, 23.018], [0.944, 13.713, 23.018], [-0.598, 11.145, 23.018], [0.944, 3.437, 23.018], [-0.598, 0.868, 23.018], [5.568, 6.006, 23.018], [-2.139, 5.165, 24.589], [4.027, 10.303, 24.588], [2.486, 7.735, 24.588], [0.944, 5.165, 24.588], [-3.681, 7.734, 24.59], [2.486, 12.872, 24.589], [0.944, 10.303, 24.589], [-0.598, 7.734, 24.589], [2.486, 2.596, 24.589], [-6.763, 7.734, 24.59], [-0.597, 12.873, 24.588], [-2.139, 10.303, 24.589], [-0.598, 2.596, 24.589], [5.569, 7.734, 24.589], [4.027, 5.165, 24.588], [-2.141, 6.878, 26.181], [-3.681, 4.309, 26.18], [2.485, 9.448, 26.179], [0.942, 6.879, 26.179], [-3.681, 9.446, 26.18], [-5.222, 6.878, 26.182], [0.944, 12.016, 26.18], [-0.598, 9.447, 26.18], [2.485, 4.309, 26.179], [0.943, 1.739, 26.18], [-0.596, 14.586, 26.181], [-2.139, 12.016, 26.18], [-0.599, 4.308, 26.18], [5.568, 9.447, 26.179], [4.028, 6.879, 26.179], [-0.599, 6.029, 26.179], [-2.14, 3.459, 26.179], [4.027, 8.598, 26.179], [2.485, 6.029, 26.177], [-2.14, 8.597, 26.181], [-3.682, 6.029, 26.181], [2.485, 11.167, 26.18], [0.943, 8.598, 26.18], [-3.681, 11.166, 26.178], [-5.223, 8.597, 26.181], [0.944, 13.736, 26.181], [-0.598, 11.166, 26.179], [0.943, 3.459, 26.178], [-0.597, 0.89, 26.181], [5.569, 6.029, 26.179], [-2.143, 5.164, 27.765], [4.025, 10.302, 27.766], [2.482, 7.735, 27.764], [0.94, 5.166, 27.76], [-3.686, 7.735, 27.771], [2.482, 12.872, 27.766], [0.939, 10.302, 27.766], [-0.604, 7.735, 27.767], [2.482, 2.592, 27.763], [-6.765, 7.735, 27.771], [-0.6, 12.872, 27.765], [-2.142, 10.301, 27.766], [-0.601, 2.593, 27.766], [5.569, 7.735, 27.767], [4.025, 5.166, 27.76], [-0.606, 6.007, 29.336], [-2.144, 3.434, 29.338], [4.025, 8.574, 29.338], [2.48, 6.009, 29.331], [-2.149, 8.573, 29.347], [-3.687, 6.006, 29.339], [2.48, 11.142, 29.337], [0.935, 8.574, 29.338], [-3.685, 11.141, 29.329], [-5.228, 8.573, 29.349], [0.94, 13.714, 29.339], [-0.604, 11.141, 29.339], [0.938, 3.434, 29.33], [-0.598, 0.866, 29.347], [5.566, 6.007, 29.335]]}, "structure_relaxed_in_r2scan": {"lattice_angstrom": [[7.707, 7.707, 0.0], [-7.707, 7.707, 0.0], [0.557, 3.123, 46.714]], "species": ["B", "B", "B", "B", "B", "B", "B", "B", "B", "B", "B", "B", "B", "B", "B", "W", "W", "W", "W", "W", "W", "W", "W", "W", "W", "W", "W", "W", "W", "W", "B", "B", "B", "B", "B", "B", "B", "B", "B", "B", "B", "B", "B", "B", "B", "B", "B", "B", "B", "B", "B", "B", "B", "B", "B", "B", "B", "B", "B", "B", "Ga", "Ga", "Ga", "Ga", "Ga", "Ga", "Ga", "Ga", "P", "P", "P", "P", "P", "P", "P", "P", "Ga", "Ga", "Ga", "Ga", "Ga", "Ga", "Ga", "Ga", "P", "P", "P", "P", "P", "P", "P", "P", "Ga", "Ga", "Ga", "Ga", "Ga", "Ga", "Ga", "Ga", "P", "P", "P", "P", "P", "P", "P", "P", "Ga", "Ga", "Ga", "Ga", "Ga", "Ga", "Ga", "Ga", "P", "P", "P", "P", "P", "P", "P", "P", "Ga", "Ga", "Ga", "Ga", "Ga", "Ga", "Ga", "Ga", "P", "P", "P", "P", "P", "P", "P", "P", "Ga", "Ga", "Ga", "Ga", "Ga", "Ga", "Ga", "Ga", "P", "P", "P", "P", "P", "P", "P", "P", "Ga", "Ga", "Ga", "Ga", "Ga", "Ga", "Ga", "Ga", "P", "P", "P", "P", "P", "P", "P", "P", "Ga", "Ga", "Ga", "Ga", "Ga", "Ga", "Ga", "Ga", "P", "P", "P", "P", "P", "P", "P", "P", "Ga", "Ga", "Ga", "Ga", "Ga", "Ga", "Ga", "Ga", "B", "B", "B", "B", "B", "B", "B", "B", "B", "B", "B", "B", "B", "B", "B", "B", "B", "B", "B", "B", "B", "B", "B", "B", "B", "B", "B", "B", "B", "B", "W", "W", "W", "W", "W", "W", "W", "W", "W", "W", "W", "W", "W", "W", "W", "B", "B", "B", "B", "B", "B", "B", "B", "B", "B", "B", "B", "B", "B", "B", "B", "B", "B", "B", "B", "B", "B", "B", "B", "B", "B", "B", "B", "B", "B", "W", "W", "W", "W", "W", "W", "W", "W", "W", "W", "W", "W", "W", "W", "W", "B", "B", "B", "B", "B", "B", "B", "B", "B", "B", "B", "B", "B", "B", "B", "B", "B", "B", "B", "B", "B", "B", "B", "B", "B", "B", "B", "B", "B", "B", "W", "W", "W", "W", "W", "W", "W", "W", "W", "W", "W", "W", "W", "W", "W", "B", "B", "B", "B", "B", "B", "B", "B", "B", "B", "B", "B", "B", "B", "B", "B", "B", "B", "B", "B", "B", "B", "B", "B", "B", "B", "B", "B", "B", "B", "W", "W", "W", "W", "W", "W", "W", "W", "W", "W", "W", "W", "W", "W", "W", "B", "B", "B", "B", "B", "B", "B", "B", "B", "B", "B", "B", "B", "B", "B", "B", "B", "B", "B", "B", "B", "B", "B", "B", "B", "B", "B", "B", "B", "B", "W", "W", "W", "W", "W", "W", "W", "W", "W", "W", "W", "W", "W", "W", "W", "B", "B", "B", "B", "B", "B", "B", "B", "B", "B", "B", "B", "B", "B", "B"], "cartesian_positions_angstrom": [[1.927, 9.742, -16.729], [-4.236, 9.744, -16.746], [0.382, 2.037, -16.746], [5.008, 9.741, -16.733], [-1.154, 9.741, -16.733], [0.382, 7.173, -16.731], [3.472, 7.173, -16.731], [1.927, 4.605, -16.731], [-5.781, 7.168, -16.732], [-2.7, 7.17, -16.73], [6.553, 7.17, -16.731], [-1.16, 4.606, -16.723], [-2.694, 12.313, -16.724], [-4.24, 4.604, -16.718], [0.386, 12.311, -16.719], [-4.242, 8.017, -15.204], [-7.319, 8.017, -15.203], [1.927, 2.869, -15.192], [3.472, 10.589, -15.171], [0.381, 10.589, -15.171], [-1.159, 2.882, -15.177], [-2.696, 10.588, -15.178], [3.48, 5.434, -15.165], [-1.165, 8.019, -15.178], [1.927, 8.012, -15.171], [5.019, 8.019, -15.178], [0.374, 5.434, -15.164], [-1.148, 13.14, -15.153], [-2.706, 5.432, -15.152], [1.926, 13.149, -15.15], [-4.244, 9.705, -13.648], [0.39, 1.997, -13.648], [1.927, 6.293, -13.633], [0.38, 8.867, -13.592], [3.474, 8.866, -13.592], [-2.7, 8.878, -13.597], [5.015, 9.708, -13.599], [5.013, 6.297, -13.607], [-1.161, 9.708, -13.599], [-1.154, 1.171, -13.597], [-1.16, 6.297, -13.607], [3.481, 7.148, -13.574], [0.373, 7.148, -13.574], [1.926, 9.701, -13.587], [-5.781, 8.883, -13.597], [1.927, 4.579, -13.544], [-4.253, 6.319, -13.606], [3.45, 3.715, -13.597], [0.404, 3.715, -13.597], [0.399, 14.027, -13.605], [-2.691, 7.157, -13.554], [-4.251, 4.572, -13.553], [6.544, 7.157, -13.554], [-1.156, 4.574, -13.52], [-2.698, 12.282, -13.523], [0.397, 12.28, -13.554], [-1.168, 11.417, -13.53], [-2.686, 3.71, -13.529], [-5.782, 7.173, -13.489], [1.927, 11.412, -13.522], [-3.785, 7.613, -11.702], [-0.066, 15.319, -11.703], [-3.826, 3.89, -11.562], [-0.027, 11.598, -11.562], [-0.071, 3.945, -11.558], [3.917, 3.946, -11.558], [0.699, 7.73, -11.464], [3.156, 7.731, -11.464], [-3.84, 9.613, -10.322], [-0.014, 1.904, -10.322], [3.843, 9.663, -10.246], [0.01, 9.662, -10.247], [0.026, 5.818, -10.19], [-3.826, 5.79, -10.175], [3.828, 5.819, -10.19], [-0.028, 13.498, -10.174], [-5.781, 9.634, -8.921], [-1.93, 9.638, -8.894], [5.784, 9.638, -8.894], [1.926, 9.71, -8.852], [-5.781, 5.786, -8.833], [-1.896, 5.792, -8.827], [5.75, 5.792, -8.827], [1.927, 5.732, -8.807], [-5.78, 7.73, -7.512], [1.927, 7.726, -7.519], [-1.913, 3.846, -7.499], [-1.941, 11.554, -7.499], [-1.915, 7.729, -7.495], [1.927, 3.809, -7.481], [5.77, 7.729, -7.496], [1.927, 11.59, -7.455], [7.704, 7.713, -6.14], [0.001, 3.845, -6.127], [-3.839, 3.855, -6.128], [-3.851, 7.713, -6.14], [-3.854, 11.553, -6.127], [3.839, 7.714, -6.137], [0.016, 7.714, -6.137], [-0.014, 11.562, -6.128], [0.0, 1.927, -4.769], [0.0, 5.781, -4.769], [-3.854, 5.781, -4.769], [-3.854, 9.634, -4.769], [3.854, 5.781, -4.769], [3.854, 9.634, -4.769], [0.0, 9.634, -4.769], [0.0, 13.488, -4.769], [1.927, 13.488, -3.406], [1.927, 1.927, -3.406], [-1.927, 1.927, -3.406], [-1.927, 5.781, -3.406], [-1.927, 9.634, -3.406], [5.781, 5.781, -3.406], [1.927, 5.781, -3.406], [1.927, 9.634, -3.406], [-5.781, 7.708, -2.044], [1.927, 3.854, -2.044], [-1.927, 3.854, -2.044], [-1.927, 7.708, -2.044], [-1.927, 11.561, -2.044], [5.781, 7.708, -2.044], [1.927, 7.708, -2.044], [1.927, 11.561, -2.044], [-3.854, 3.854, -0.681], [-3.854, 7.708, -0.681], [7.708, 7.708, -0.681], [0.0, 3.854, -0.681], [0.0, 7.708, -0.681], [0.0, 11.561, -0.681], [-3.854, 11.561, -0.681], [3.854, 7.708, -0.681], [-3.854, 5.781, 0.681], [-3.854, 9.634, 0.681], [0.0, 1.927, 0.681], [0.0, 5.781, 0.681], [0.0, 9.634, 0.681], [0.0, 13.488, 0.681], [3.854, 5.781, 0.681], [3.854, 9.634, 0.681], [-1.927, 1.927, 2.044], [-1.927, 5.781, 2.044], [-5.781, 5.781, 2.044], [-5.781, 9.634, 2.044], [1.927, 5.781, 2.044], [1.927, 9.634, 2.044], [-1.927, 9.634, 2.044], [-1.927, 13.488, 2.044], [-1.927, 3.854, 3.406], [-1.927, 7.708, 3.406], [-5.781, 7.708, 3.406], [1.927, 3.854, 3.406], [1.927, 7.708, 3.406], [1.927, 11.561, 3.406], [-1.927, 11.561, 3.406], [5.781, 7.708, 3.406], [7.708, 7.708, 4.769], [0.0, 3.854, 4.769], [3.854, 11.561, 4.769], [-3.854, 7.708, 4.769], [-3.854, 11.561, 4.769], [3.854, 7.708, 4.769], [0.0, 7.708, 4.769], [0.0, 11.561, 4.769], [0.012, 1.924, 6.128], [0.005, 5.785, 6.138], [-3.851, 5.788, 6.157], [-3.85, 9.627, 6.15], [3.855, 5.783, 6.118], [3.853, 9.634, 6.126], [0.0, 9.63, 6.134], [0.006, 13.492, 6.128], [5.788, 9.622, 7.463], [1.928, 9.606, 7.484], [5.78, 5.799, 7.461], [1.942, 5.807, 7.482], [-5.792, 5.823, 7.515], [-5.784, 9.59, 7.513], [-1.914, 9.591, 7.512], [-1.91, 5.822, 7.52], [1.916, 11.55, 8.841], [1.933, 3.863, 8.837], [-1.916, 11.579, 8.824], [-1.907, 3.835, 8.838], [5.776, 7.709, 8.838], [1.944, 7.704, 8.886], [-5.777, 7.708, 8.956], [-1.909, 7.712, 8.957], [-3.84, 11.573, 10.174], [-3.853, 3.807, 10.183], [0.02, 3.838, 10.216], [-0.006, 11.576, 10.211], [3.886, 7.763, 10.204], [7.646, 7.727, 10.255], [0.055, 7.694, 10.349], [-3.84, 7.702, 10.48], [-3.684, 9.416, 12.16], [-3.683, 6.067, 12.161], [-0.607, 9.433, 12.2], [-3.68, 4.312, 12.201], [-0.604, 6.052, 12.18], [4.022, 6.851, 12.18], [-3.683, 11.17, 12.203], [-0.615, 4.32, 12.225], [4.023, 8.629, 12.173], [-0.597, 14.565, 12.205], [-0.595, 0.912, 12.189], [-0.606, 11.166, 12.22], [0.954, 12.03, 12.242], [0.947, 13.74, 12.224], [0.944, 3.456, 12.233], [0.946, 1.743, 12.244], [0.933, 8.608, 12.22], [0.938, 6.871, 12.247], [2.473, 6.019, 12.25], [2.477, 11.159, 12.269], [2.474, 9.464, 12.268], [-5.223, 8.596, 12.267], [-5.225, 6.886, 12.288], [-2.145, 8.594, 12.274], [5.571, 6.015, 12.243], [-2.144, 6.893, 12.293], [2.473, 4.328, 12.284], [5.57, 9.467, 12.266], [-2.138, 3.452, 12.287], [-2.137, 12.036, 12.305], [5.568, 7.728, 13.801], [-2.144, 10.295, 13.825], [2.492, 12.875, 13.83], [2.493, 2.594, 13.827], [-2.143, 5.176, 13.827], [2.484, 7.73, 13.816], [0.912, 10.306, 13.833], [0.91, 5.17, 13.835], [-0.568, 12.882, 13.834], [-0.574, 2.603, 13.833], [4.014, 10.319, 13.827], [4.012, 5.174, 13.828], [-6.78, 7.734, 13.843], [-0.586, 7.739, 13.857], [-3.689, 7.743, 13.871], [-3.683, 11.144, 15.38], [-0.601, 11.145, 15.386], [4.022, 8.575, 15.377], [-3.682, 6.005, 15.392], [0.943, 3.44, 15.389], [-0.597, 0.867, 15.385], [2.478, 11.149, 15.391], [-0.603, 6.009, 15.393], [-2.14, 3.442, 15.39], [0.938, 8.577, 15.394], [0.945, 13.718, 15.395], [5.566, 6.012, 15.386], [2.479, 6.012, 15.391], [-5.226, 8.58, 15.403], [-2.14, 8.582, 15.405], [-2.143, 5.165, 16.029], [4.023, 10.301, 16.026], [2.486, 7.736, 16.021], [0.937, 5.164, 16.032], [-3.684, 7.734, 16.048], [2.486, 12.871, 16.032], [0.938, 10.302, 16.03], [-0.597, 7.734, 16.041], [2.485, 2.598, 16.029], [-6.77, 7.735, 16.035], [-0.598, 12.872, 16.031], [-2.143, 10.306, 16.028], [-0.598, 2.594, 16.03], [5.563, 7.737, 16.015], [4.023, 5.165, 16.027], [-0.601, 6.003, 17.624], [-2.142, 3.431, 17.612], [4.027, 8.575, 17.612], [2.482, 6.001, 17.613], [-2.141, 8.57, 17.624], [-3.682, 6.003, 17.625], [2.483, 11.139, 17.615], [0.947, 8.572, 17.62], [-3.681, 11.144, 17.617], [-5.227, 8.571, 17.624], [0.941, 13.709, 17.621], [-0.605, 11.144, 17.618], [0.944, 3.434, 17.619], [-0.607, 0.865, 17.616], [5.567, 6.0, 17.61], [-2.141, 5.138, 19.2], [4.025, 10.277, 19.195], [2.485, 7.708, 19.194], [0.942, 5.14, 19.199], [-3.683, 7.709, 19.202], [2.483, 12.846, 19.2], [0.943, 10.277, 19.197], [-0.598, 7.709, 19.2], [2.483, 2.57, 19.199], [-6.768, 7.709, 19.198], [-0.6, 12.847, 19.199], [-2.141, 10.278, 19.199], [-0.601, 2.57, 19.196], [5.565, 7.708, 19.193], [4.024, 5.14, 19.194], [-2.141, 6.854, 19.208], [-3.683, 4.285, 19.205], [2.484, 9.424, 19.205], [0.943, 6.856, 19.204], [-3.683, 9.425, 19.204], [-5.225, 6.854, 19.207], [0.942, 11.994, 19.204], [-0.598, 9.425, 19.205], [2.483, 4.287, 19.205], [0.94, 1.717, 19.205], [-0.6, 14.563, 19.202], [-2.141, 11.995, 19.206], [-0.6, 4.286, 19.205], [5.565, 9.424, 19.204], [4.025, 6.855, 19.197], [-0.6, 6.002, 20.797], [-2.142, 3.43, 20.793], [4.026, 8.574, 20.794], [2.482, 6.0, 20.793], [-2.141, 8.571, 20.796], [-3.681, 6.004, 20.796], [2.482, 11.138, 20.793], [0.944, 8.573, 20.795], [-3.682, 11.142, 20.792], [-5.226, 8.571, 20.797], [0.942, 13.71, 20.797], [-0.6, 11.141, 20.794], [0.941, 3.433, 20.793], [-0.601, 0.865, 20.796], [5.567, 6.001, 20.793], [-2.14, 5.164, 22.366], [4.025, 10.302, 22.365], [2.484, 7.733, 22.365], [0.942, 5.164, 22.364], [-3.682, 7.733, 22.366], [2.484, 12.871, 22.366], [0.942, 10.302, 22.366], [-0.6, 7.733, 22.366], [2.484, 2.595, 22.366], [-6.766, 7.733, 22.366], [-0.6, 12.871, 22.365], [-2.14, 10.303, 22.367], [-0.6, 2.594, 22.365], [5.567, 7.733, 22.365], [4.025, 5.164, 22.363], [-0.599, 6.001, 23.009], [-2.141, 3.432, 23.008], [4.025, 8.571, 23.008], [2.484, 6.001, 23.007], [-2.141, 8.571, 23.008], [-3.682, 6.001, 23.01], [2.484, 11.14, 23.009], [0.942, 8.572, 23.008], [-3.682, 11.14, 23.007], [-5.224, 8.571, 23.007], [0.942, 13.709, 23.01], [-0.599, 11.14, 23.008], [0.942, 3.432, 23.008], [-0.599, 0.863, 23.007], [5.566, 6.001, 23.007], [-2.141, 5.164, 24.58], [4.026, 10.301, 24.579], [2.485, 7.733, 24.579], [0.942, 5.163, 24.578], [-3.682, 7.732, 24.582], [2.484, 12.873, 24.579], [0.943, 10.302, 24.58], [-0.6, 7.733, 24.582], [2.484, 2.594, 24.578], [-6.766, 7.733, 24.583], [-0.599, 12.871, 24.579], [-2.139, 10.3, 24.58], [-0.602, 2.592, 24.58], [5.568, 7.732, 24.58], [4.025, 5.162, 24.577], [-2.141, 6.879, 26.17], [-3.683, 4.312, 26.171], [2.484, 9.45, 26.168], [0.942, 6.88, 26.167], [-3.682, 9.449, 26.171], [-5.224, 6.879, 26.17], [0.944, 12.019, 26.171], [-0.598, 9.449, 26.169], [2.484, 4.31, 26.168], [0.942, 1.741, 26.169], [-0.599, 14.586, 26.169], [-2.139, 12.018, 26.168], [-0.601, 4.31, 26.168], [5.566, 9.449, 26.168], [4.026, 6.88, 26.168], [-0.599, 6.026, 26.175], [-2.142, 3.457, 26.177], [4.026, 8.596, 26.177], [2.484, 6.026, 26.174], [-2.14, 8.595, 26.179], [-3.682, 6.026, 26.178], [2.484, 11.166, 26.176], [0.943, 8.596, 26.178], [-3.681, 11.164, 26.172], [-5.224, 8.595, 26.177], [0.943, 13.734, 26.178], [-0.598, 11.165, 26.176], [0.941, 3.456, 26.172], [-0.6, 0.888, 26.178], [5.567, 6.026, 26.175], [-2.14, 5.166, 27.755], [4.024, 10.3, 27.757], [2.484, 7.735, 27.754], [0.94, 5.164, 27.751], [-3.684, 7.731, 27.763], [2.484, 12.873, 27.756], [0.944, 10.302, 27.759], [-0.601, 7.732, 27.757], [2.484, 2.592, 27.748], [-6.764, 7.731, 27.764], [-0.598, 12.872, 27.754], [-2.137, 10.3, 27.754], [-0.602, 2.592, 27.753], [5.57, 7.732, 27.756], [4.027, 5.162, 27.75], [-0.601, 6.001, 29.339], [-2.141, 3.429, 29.341], [4.028, 8.571, 29.347], [2.484, 6.002, 29.328], [-2.142, 8.57, 29.354], [-3.682, 6.0, 29.345], [2.484, 11.138, 29.34], [0.941, 8.571, 29.346], [-3.681, 11.135, 29.329], [-5.224, 8.57, 29.353], [0.944, 13.708, 29.345], [-0.598, 11.137, 29.34], [0.941, 3.428, 29.329], [-0.598, 0.862, 29.354], [5.569, 6.002, 29.338]]}}, {"contact_face": "(0001)", "contact_strains_percent": [4.5, 0.6], "area_angstrom2": 74.3, "formula": "B90Ga41P45W49", "electron_barrier_eV": 1.25, "hole_barrier_eV": 0.98, "interface_energy_J_per_m2": 1.72, "rough_electron_barriers_at_the_semiconductors_upper_and_lower_faces_from_the_field_in_its_middle_eV": [1.38, 1.13], "k_mesh": [6, 2, 1], "largest_force_eV_per_angstrom": 0.1, "relaxation_settled": true, "thickest_mixed_layer_angstrom": 0.0, "contact_atoms": 139, "contact_atoms_over_3.6_angstrom_from_the_semiconductors": 101, "structure_from_the_learned_potential": {"lattice_angstrom": [[3.854, 3.854, 0.0], [-11.561, 7.707, 0.0], [-5.021, 1.392, 41.987]], "species": ["W", "W", "W", "W", "W", "W", "W", "W", "W", "B", "B", "B", "B", "B", "B", "B", "B", "B", "B", "B", "B", "B", "B", "B", "B", "B", "B", "W", "W", "W", "W", "W", "W", "W", "W", "P", "P", "P", "P", "P", "Ga", "Ga", "Ga", "Ga", "Ga", "P", "P", "P", "P", "P", "Ga", "Ga", "Ga", "Ga", "Ga", "P", "P", "P", "P", "P", "Ga", "Ga", "Ga", "Ga", "Ga", "P", "P", "P", "P", "P", "Ga", "Ga", "Ga", "Ga", "Ga", "P", "P", "P", "P", "P", "Ga", "Ga", "Ga", "Ga", "Ga", "P", "P", "P", "P", "P", "Ga", "Ga", "Ga", "Ga", "Ga", "P", "P", "P", "P", "P", "Ga", "Ga", "Ga", "Ga", "Ga", "P", "P", "P", "P", "P", "Ga", "Ga", "Ga", "Ga", "Ga", "P", "P", "P", "P", "P", "Ga", "W", "W", "W", "W", "W", "B", "B", "B", "B", "B", "B", "B", "B", "B", "B", "B", "B", "B", "B", "B", "B", "B", "B", "W", "W", "W", "W", "W", "W", "W", "W", "W", "B", "B", "B", "B", "B", "B", "B", "B", "B", "B", "B", "B", "B", "B", "B", "B", "B", "B", "W", "W", "W", "W", "W", "W", "W", "W", "W", "B", "B", "B", "B", "B", "B", "B", "B", "B", "B", "B", "B", "B", "B", "B", "B", "B", "B", "W", "W", "W", "W", "W", "W", "W", "W", "W", "B", "B", "B", "B", "B", "B", "B", "B", "B", "B", "B", "B", "B", "B", "B", "B", "B", "B"], "cartesian_positions_angstrom": [[-6.837, 6.832, -15.036], [-4.698, 4.667, -15.034], [-5.989, 9.817, -15.022], [-2.542, 2.53, -15.023], [-3.841, 7.678, -15.024], [-0.41, 0.373, -15.003], [0.46, 3.386, -15.002], [-1.696, 5.53, -15.019], [-8.99, 8.941, -14.981], [-8.132, 5.549, -13.536], [-0.831, 2.092, -13.491], [-3.417, 5.947, -13.503], [0.017, 5.104, -13.502], [-5.132, 6.398, -13.495], [-6.425, 5.097, -13.472], [-5.563, 8.109, -13.468], [-2.145, 7.233, -13.466], [-2.973, 4.235, -13.468], [1.744, 4.64, -13.428], [-4.278, 2.946, -13.449], [-1.268, 3.817, -13.442], [-7.722, 10.193, -13.418], [-7.311, 8.522, -13.402], [0.903, 1.64, -13.374], [-10.263, 7.652, -13.378], [-8.577, 7.27, -13.366], [2.148, 2.894, -13.348], [-4.67, 4.695, -12.06], [-6.867, 6.766, -12.033], [-2.585, 2.483, -12.023], [-3.864, 7.666, -11.976], [-0.398, 0.357, -11.948], [0.35, 3.416, -11.943], [-1.708, 5.541, -11.971], [-6.0, 9.731, -11.957], [-7.788, 10.036, -10.327], [-3.806, 5.972, -10.212], [-7.833, 5.54, -10.207], [0.082, 5.191, -10.212], [0.0, 1.866, -10.103], [-5.921, 9.732, -8.864], [-5.812, 5.797, -8.88], [-9.601, 9.602, -8.84], [-1.887, 5.718, -8.87], [-1.903, 1.927, -8.775], [-5.832, 7.746, -7.547], [-5.747, 3.836, -7.548], [-9.585, 7.72, -7.454], [1.943, 3.827, -7.464], [-1.97, 3.848, -7.46], [-7.689, 11.567, -6.114], [-3.862, 7.71, -6.176], [-7.683, 7.706, -6.1], [0.001, 3.848, -6.122], [-3.883, 3.857, -6.106], [0.0, 1.927, -4.769], [-7.708, 5.781, -4.769], [-7.708, 9.634, -4.769], [0.0, 5.781, -4.769], [-3.854, 5.781, -4.769], [-5.781, 9.634, -3.406], [-1.927, 5.781, -3.406], [-5.781, 5.781, -3.406], [1.927, 1.927, -3.406], [-1.927, 1.927, -3.406], [-9.634, 7.708, -2.044], [-1.927, 7.708, -2.044], [-5.781, 7.708, -2.044], [1.927, 3.854, -2.044], [-1.927, 3.854, -2.044], [-3.854, 7.708, -0.681], [0.0, 3.854, -0.681], [-3.854, 3.854, -0.681], [-7.708, 7.708, -0.681], [3.854, 3.854, -0.681], [-7.708, 5.781, 0.681], [0.0, 5.781, 0.681], [-3.854, 5.781, 0.681], [-7.708, 9.634, 0.681], [0.0, 1.927, 0.681], [-1.927, 5.781, 2.044], [-9.634, 9.634, 2.044], [-1.927, 1.927, 2.044], [-5.781, 5.781, 2.044], [-5.781, 9.634, 2.044], [-1.927, 7.708, 3.406], [1.927, 3.854, 3.406], [-1.927, 3.854, 3.406], [-5.781, 7.708, 3.406], [-9.634, 7.708, 3.406], [0.0, 3.854, 4.769], [-7.708, 7.708, 4.769], [3.854, 3.854, 4.769], [-3.854, 3.854, 4.769], [-3.854, 7.708, 4.769], [-0.012, 5.783, 6.128], [-7.698, 9.623, 6.144], [-0.004, 1.921, 6.137], [-3.838, 5.791, 6.12], [-7.726, 5.781, 6.14], [-5.772, 5.789, 7.452], [-1.945, 1.933, 7.482], [-9.631, 9.586, 7.492], [-1.925, 5.832, 7.504], [-5.785, 9.631, 7.544], [1.941, 3.824, 8.812], [-1.968, 3.886, 8.818], [-5.747, 7.654, 8.857], [-5.744, 3.923, 8.872], [-9.633, 7.702, 8.933], [-0.004, 3.779, 10.084], [-3.816, 7.714, 10.199], [-7.617, 7.667, 10.26], [-7.76, 11.453, 10.274], [-3.84, 3.927, 10.288], [-0.013, 5.673, 11.471], [-0.483, 1.99, 11.569], [-8.005, 5.739, 11.599], [-7.743, 9.55, 11.645], [-3.452, 5.867, 11.662], [-9.847, 8.732, 12.54], [-2.382, 2.514, 13.26], [-3.761, 7.77, 13.261], [-1.609, 5.636, 13.271], [-5.887, 9.927, 13.295], [0.488, 3.46, 13.303], [-6.302, 5.221, 14.643], [-2.903, 4.335, 14.648], [1.914, 4.727, 14.662], [-5.483, 8.165, 14.659], [-5.04, 6.469, 14.664], [-4.17, 3.093, 14.665], [-2.02, 7.377, 14.668], [-8.421, 7.365, 14.68], [-7.168, 8.64, 14.69], [1.013, 1.761, 14.705], [2.28, 3.036, 14.708], [-10.164, 7.773, 14.706], [-7.597, 10.356, 14.729], [-7.984, 5.672, 14.732], [-1.15, 3.92, 14.74], [-3.353, 6.031, 14.735], [-0.694, 2.154, 14.747], [0.164, 5.217, 14.807], [-4.59, 4.771, 16.262], [-6.707, 6.928, 16.277], [-1.581, 5.641, 16.287], [-8.855, 9.056, 16.294], [-2.412, 2.655, 16.293], [-3.735, 7.776, 16.292], [-0.297, 0.491, 16.302], [-5.865, 9.913, 16.301], [0.583, 3.501, 16.313], [-2.847, 4.357, 17.838], [0.149, 5.223, 17.849], [-4.993, 6.5, 17.842], [-2.01, 7.347, 17.841], [-7.129, 8.644, 17.849], [-7.994, 5.636, 17.848], [2.278, 3.076, 17.858], [-10.126, 7.771, 17.852], [-0.706, 2.228, 17.855], [-1.576, 5.638, 18.51], [-2.428, 2.644, 18.512], [-3.72, 7.773, 18.517], [-4.575, 4.777, 18.485], [-5.856, 9.914, 18.524], [-6.713, 6.918, 18.493], [-0.29, 0.5, 18.509], [-8.854, 9.059, 18.503], [0.567, 3.502, 18.526], [-2.854, 4.361, 20.074], [0.144, 5.222, 20.08], [-4.994, 6.496, 20.069], [-1.998, 7.355, 20.071], [-7.134, 8.638, 20.074], [-7.99, 5.64, 20.073], [2.283, 3.076, 20.081], [-10.133, 7.783, 20.077], [-0.713, 2.223, 20.081], [-3.275, 6.076, 21.63], [-4.132, 3.083, 21.632], [-5.415, 8.215, 21.625], [-6.271, 5.219, 21.627], [-7.558, 10.359, 21.626], [-8.413, 7.36, 21.625], [1.86, 4.797, 21.632], [1.004, 1.798, 21.63], [-1.137, 3.94, 21.633], [-1.566, 5.65, 21.633], [-2.423, 2.655, 21.634], [-3.704, 7.786, 21.627], [-4.561, 4.792, 21.629], [-5.846, 9.928, 21.625], [-6.701, 6.93, 21.624], [-0.282, 0.512, 21.63], [-8.844, 9.073, 21.626], [0.574, 3.511, 21.633], [-2.854, 4.359, 23.194], [0.141, 5.218, 23.191], [-4.992, 6.498, 23.184], [-1.994, 7.356, 23.188], [-7.135, 8.639, 23.178], [-7.989, 5.642, 23.179], [2.283, 3.077, 23.181], [-10.132, 7.786, 23.177], [-0.716, 2.222, 23.187], [-1.578, 5.634, 24.757], [-2.436, 2.639, 24.774], [-3.713, 7.775, 24.747], [-4.572, 4.778, 24.76], [-5.859, 9.918, 24.741], [-6.713, 6.92, 24.744], [-0.294, 0.502, 24.742], [-8.857, 9.065, 24.743], [0.561, 3.497, 24.744], [-2.854, 4.359, 25.427], [0.131, 5.206, 25.419], [-4.989, 6.494, 25.411], [-1.994, 7.347, 25.42], [-7.136, 8.639, 25.4], [-7.995, 5.635, 25.404], [2.278, 3.083, 25.406], [-10.142, 7.778, 25.402], [-0.711, 2.216, 25.414]]}, "structure_relaxed_in_r2scan": {"lattice_angstrom": [[3.854, 3.854, 0.0], [-11.561, 7.707, 0.0], [-4.988, 1.379, 42.001]], "species": ["W", "W", "W", "W", "W", "W", "W", "W", "W", "B", "B", "B", "B", "B", "B", "B", "B", "B", "B", "B", "B", "B", "B", "B", "B", "B", "B", "W", "W", "W", "W", "W", "W", "W", "W", "P", "P", "P", "P", "P", "Ga", "Ga", "Ga", "Ga", "Ga", "P", "P", "P", "P", "P", "Ga", "Ga", "Ga", "Ga", "Ga", "P", "P", "P", "P", "P", "Ga", "Ga", "Ga", "Ga", "Ga", "P", "P", "P", "P", "P", "Ga", "Ga", "Ga", "Ga", "Ga", "P", "P", "P", "P", "P", "Ga", "Ga", "Ga", "Ga", "Ga", "P", "P", "P", "P", "P", "Ga", "Ga", "Ga", "Ga", "Ga", "P", "P", "P", "P", "P", "Ga", "Ga", "Ga", "Ga", "Ga", "P", "P", "P", "P", "P", "Ga", "Ga", "Ga", "Ga", "Ga", "P", "P", "P", "P", "P", "Ga", "W", "W", "W", "W", "W", "B", "B", "B", "B", "B", "B", "B", "B", "B", "B", "B", "B", "B", "B", "B", "B", "B", "B", "W", "W", "W", "W", "W", "W", "W", "W", "W", "B", "B", "B", "B", "B", "B", "B", "B", "B", "B", "B", "B", "B", "B", "B", "B", "B", "B", "W", "W", "W", "W", "W", "W", "W", "W", "W", "B", "B", "B", "B", "B", "B", "B", "B", "B", "B", "B", "B", "B", "B", "B", "B", "B", "B", "W", "W", "W", "W", "W", "W", "W", "W", "W", "B", "B", "B", "B", "B", "B", "B", "B", "B", "B", "B", "B", "B", "B", "B", "B", "B", "B"], "cartesian_positions_angstrom": [[-6.844, 6.844, -15.058], [-4.742, 4.652, -15.055], [-6.01, 9.83, -15.033], [-2.575, 2.541, -15.036], [-3.852, 7.685, -15.037], [-0.455, 0.368, -15.014], [0.449, 3.415, -15.013], [-1.729, 5.557, -15.035], [-9.021, 8.956, -14.95], [-8.147, 5.549, -13.553], [-0.866, 2.114, -13.512], [-3.447, 5.959, -13.515], [-0.014, 5.12, -13.52], [-5.154, 6.4, -13.51], [-6.445, 5.105, -13.473], [-5.588, 8.11, -13.455], [-2.173, 7.241, -13.449], [-3.008, 4.252, -13.485], [1.711, 4.647, -13.397], [-4.309, 2.954, -13.436], [-1.295, 3.834, -13.452], [-7.733, 10.226, -13.422], [-7.323, 8.542, -13.428], [0.878, 1.663, -13.382], [-10.287, 7.675, -13.389], [-8.592, 7.279, -13.395], [2.124, 2.92, -13.343], [-4.681, 4.736, -12.081], [-6.908, 6.772, -12.086], [-2.614, 2.506, -12.045], [-3.894, 7.683, -11.962], [-0.403, 0.404, -11.991], [0.295, 3.413, -11.957], [-1.755, 5.53, -11.96], [-6.016, 9.759, -11.995], [-7.769, 10.04, -10.342], [-3.838, 5.972, -10.191], [-7.767, 5.574, -10.187], [0.083, 5.199, -10.226], [0.038, 1.862, -10.094], [-5.894, 9.733, -8.9], [-5.816, 5.782, -8.82], [-9.562, 9.584, -8.852], [-1.879, 5.72, -8.896], [-1.876, 1.924, -8.792], [-5.82, 7.76, -7.54], [-5.74, 3.813, -7.528], [-9.577, 7.71, -7.454], [1.951, 3.819, -7.482], [-1.96, 3.851, -7.474], [-7.686, 11.564, -6.127], [-3.859, 7.708, -6.176], [-7.677, 7.703, -6.103], [0.008, 3.847, -6.136], [-3.866, 3.855, -6.107], [0.0, 1.927, -4.769], [-7.708, 5.781, -4.769], [-7.708, 9.634, -4.769], [0.0, 5.781, -4.769], [-3.854, 5.781, -4.769], [-5.781, 9.634, -3.406], [-1.927, 5.781, -3.406], [-5.781, 5.781, -3.406], [1.927, 1.927, -3.406], [-1.927, 1.927, -3.406], [-9.634, 7.708, -2.044], [-1.927, 7.708, -2.044], [-5.781, 7.708, -2.044], [1.927, 3.854, -2.044], [-1.927, 3.854, -2.044], [-3.854, 7.708, -0.681], [0.0, 3.854, -0.681], [-3.854, 3.854, -0.681], [-7.708, 7.708, -0.681], [3.854, 3.854, -0.681], [-7.708, 5.781, 0.681], [0.0, 5.781, 0.681], [-3.854, 5.781, 0.681], [-7.708, 9.634, 0.681], [0.0, 1.927, 0.681], [-1.927, 5.781, 2.044], [-9.634, 9.634, 2.044], [-1.927, 1.927, 2.044], [-5.781, 5.781, 2.044], [-5.781, 9.634, 2.044], [-1.927, 7.708, 3.406], [1.927, 3.854, 3.406], [-1.927, 3.854, 3.406], [-5.781, 7.708, 3.406], [-9.634, 7.708, 3.406], [0.0, 3.854, 4.769], [-7.708, 7.708, 4.769], [3.854, 3.854, 4.769], [-3.854, 3.854, 4.769], [-3.854, 7.708, 4.769], [-0.011, 5.78, 6.125], [-7.706, 9.624, 6.141], [-0.009, 1.921, 6.138], [-3.837, 5.787, 6.114], [-7.737, 5.779, 6.128], [-5.78, 5.786, 7.43], [-1.952, 1.928, 7.488], [-9.639, 9.57, 7.498], [-1.924, 5.814, 7.506], [-5.794, 9.628, 7.543], [1.917, 3.818, 8.81], [-1.982, 3.87, 8.843], [-5.774, 7.646, 8.83], [-5.752, 3.914, 8.838], [-9.646, 7.691, 8.944], [-0.018, 3.753, 10.108], [-3.834, 7.708, 10.161], [-7.629, 7.64, 10.274], [-7.794, 11.425, 10.264], [-3.873, 3.991, 10.278], [-0.021, 5.683, 11.47], [-0.472, 1.966, 11.604], [-7.947, 5.69, 11.596], [-7.727, 9.549, 11.654], [-3.506, 5.903, 11.654], [-9.834, 8.717, 12.526], [-2.404, 2.497, 13.297], [-3.744, 7.795, 13.366], [-1.607, 5.705, 13.294], [-5.862, 9.93, 13.341], [0.498, 3.472, 13.32], [-6.292, 5.236, 14.69], [-2.888, 4.356, 14.632], [1.931, 4.732, 14.645], [-5.485, 8.167, 14.658], [-5.018, 6.487, 14.7], [-4.158, 3.109, 14.679], [-2.01, 7.394, 14.704], [-8.421, 7.365, 14.716], [-7.157, 8.641, 14.705], [1.012, 1.77, 14.711], [2.286, 3.048, 14.729], [-10.159, 7.787, 14.709], [-7.585, 10.35, 14.728], [-7.967, 5.689, 14.765], [-1.149, 3.923, 14.699], [-3.348, 6.04, 14.742], [-0.703, 2.171, 14.774], [0.163, 5.224, 14.82], [-4.579, 4.777, 16.255], [-6.674, 6.951, 16.286], [-1.576, 5.628, 16.304], [-8.831, 9.064, 16.278], [-2.42, 2.683, 16.3], [-3.733, 7.765, 16.308], [-0.31, 0.497, 16.276], [-5.879, 9.925, 16.311], [0.612, 3.504, 16.313], [-2.835, 4.35, 17.842], [0.162, 5.222, 17.867], [-4.995, 6.506, 17.852], [-2.004, 7.345, 17.851], [-7.122, 8.647, 17.853], [-7.995, 5.641, 17.867], [2.278, 3.086, 17.858], [-10.117, 7.778, 17.859], [-0.705, 2.236, 17.861], [-1.566, 5.64, 18.509], [-2.421, 2.647, 18.505], [-3.71, 7.782, 18.512], [-4.567, 4.779, 18.491], [-5.847, 9.926, 18.506], [-6.704, 6.928, 18.494], [-0.283, 0.512, 18.497], [-8.844, 9.071, 18.49], [0.573, 3.51, 18.514], [-2.849, 4.367, 20.08], [0.147, 5.224, 20.082], [-4.99, 6.494, 20.074], [-1.982, 7.361, 20.072], [-7.13, 8.643, 20.081], [-7.979, 5.645, 20.078], [2.299, 3.085, 20.078], [-10.129, 7.793, 20.074], [-0.701, 2.221, 20.079], [-3.266, 6.078, 21.63], [-4.123, 3.086, 21.635], [-5.408, 8.22, 21.626], [-6.263, 5.222, 21.627], [-7.549, 10.364, 21.626], [-8.404, 7.367, 21.626], [1.87, 4.802, 21.636], [1.016, 1.803, 21.632], [-1.129, 3.945, 21.64], [-1.559, 5.652, 21.643], [-2.414, 2.659, 21.631], [-3.695, 7.79, 21.63], [-4.551, 4.796, 21.636], [-5.838, 9.934, 21.618], [-6.691, 6.935, 21.623], [-0.273, 0.516, 21.632], [-8.834, 9.08, 21.615], [0.583, 3.515, 21.636], [-2.845, 4.35, 23.206], [0.152, 5.23, 23.206], [-4.989, 6.496, 23.188], [-1.983, 7.361, 23.197], [-7.131, 8.639, 23.184], [-7.991, 5.65, 23.186], [2.286, 3.077, 23.189], [-10.12, 7.788, 23.182], [-0.717, 2.229, 23.2], [-1.573, 5.638, 24.772], [-2.428, 2.642, 24.787], [-3.708, 7.776, 24.755], [-4.568, 4.78, 24.769], [-5.856, 9.911, 24.737], [-6.708, 6.919, 24.748], [-0.283, 0.502, 24.748], [-8.854, 9.063, 24.742], [0.568, 3.499, 24.757], [-2.853, 4.378, 25.434], [0.136, 5.204, 25.425], [-4.989, 6.497, 25.409], [-1.994, 7.359, 25.416], [-7.127, 8.643, 25.406], [-7.987, 5.634, 25.404], [2.29, 3.086, 25.396], [-10.142, 7.778, 25.4], [-0.687, 2.212, 25.414]]}}], "notes_on_the_results": {"notes": ["in cell 2 the two interfaces together are rich in the semiconductor's anions, as the search could choose among a face's endings and add atoms; a real contact with fewer to draw on could have another barrier", "the search could add or remove atoms at the chemical potentials given, as if from a reservoir, and the interface energy includes what that gained; had the two crystals been their only source, with pure elements left over, the same cells would give 2.40 J/m², or less if those elements reacted in turn"]}, "run_times": ["structure search with the learned potential PET-MAD, 3 runs (225 to 436 atoms): 2,151 to 3,513 s each on 16 vCPUs (AMD EPYC).", "r²SCAN relaxation in our DFT code (436 atoms): 873 s on 60 vCPUs (Intel Xeon).", "r²SCAN single point in our DFT code (436 atoms): 2,303 s on 60 vCPUs (AMD EPYC).", "r²SCAN relaxation in our DFT code (225 atoms): 456 s on 16 vCPUs (AMD EPYC).", "r²SCAN single point in our DFT code (225 atoms): 236 s on 16 vCPUs (AMD EPYC)."]}